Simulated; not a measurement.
{"material": "amorphous Mg₀.₉P₀.₁O₁.₁₅ on Si", "family": "amorphous insulators on silicon, germanium and other cubic channels", "design": {"channel": "Si", "host": "Mg", "guest": "P", "share": 0.1, "nitrogen": 0}, "what": "one periodic stack of amorphous Mg₀.₉P₀.₁O₁.₁₅ and Si(001), with two interfaces", "formula": "Mg59O90P6Si88", "method": "A stack is periodic, with two abrupt interfaces on Si(001), and has no native oxide, interlayer, hydrogen or fixed charge. The insulator has just enough extra anions to take the electrons of the faces' cut bonds. The insulator was melted and quenched between the faces by the learned potential PET-MAD, with every mass set to 25 u, under restraints that keep the channel whole, its back bonds free of anions, the anions apart and the film unpolarised. Then r²SCAN relaxed it for up to about eight steps at one k-point, with the channel's inner planes held, and lined up the two sides by the potentials at their atoms. The insulator's edges are medians over 6 cells of the glass alone, which PET-MAD quenched and r²SCAN relaxed. They are from PBE0 with 1/ε∞ of exact exchange, in one snapshot of PET-MAD's zero-point and 300 K vibrations. The channel's edges are HSE06's at r²SCAN's lattice, with the valence edge raised as spin–orbit coupling raises r²SCAN's. The code is our DFT code, but for the channel's lattice and spin–orbit shift and the glass's ε∞, which are VASP's.", "check_against_measurements": {"summary": "This method failed its check, against internal photoemission from one group on 12 channels and photoemission from seven groups on silicon. Between channels, a change in the insulator's conduction edge over the channel's valence edge was 0.68 eV off (root mean square), where 0.5 was allowed and predicting no change gives 0.70. A change of insulator was 0.69 eV off for electrons, against 0.64, and 0.87 for holes, against 0.92. Without silica, both were about twice as far off as predicting no change. Against internal photoemission, the conduction edges of insulators other than silica lay 0.5 eV too low on silicon, on average, and 0.5 eV too high on germanium. Barriers for holes were 0.7 eV too high on average, and Al₂O₃'s and HfO₂'s on silicon 0.9 to 2.3 eV too high. Nine of the alloy channels weren't compared, SiGe among them. The channel's gap, which the barrier for electrons subtracts, is unchecked, as are the density, the permittivity and the bonds.", "properties": {}}, "caveats": ["The potential feels no long-range field, and it sets where the ions near the interface end up, and so the interface's dipole. Melting eight pairs again in r²SCAN moved their mean barriers by up to 0.7 eV, and the standard errors leave that out.", "A stack has a gap if r²SCAN gives it over 0.3 eV at its one k-point. The others are averaged in, and the mean is unsound if they are the majority.", "By our own rule, a cell is partly crystallised if its cations' strongest Bragg peak is over half a perfect crystal's. Glassy ones have 0.15 to 0.4 of it, and some lie between.", "The hybrid's gaps of these glasses can miss those of real films by about 2 eV either way. Silica's is 9.9 eV against a measured 8.9 (Afanas'ev and Stesmans, 2000)."], "against_photoemission": "This very pair wasn't compared. In the check's MgO on Si, the insulator's conduction edge over the channel's valence edge is 0.80 eV below one group's measured value, and the barrier for holes is 0.31 eV above what follows from that group's gap of the insulator. This design may miss by another amount.", "this_stack": {"electron_barrier_ev": 1.695, "hole_barrier_ev": 3.465, "r2scan_gap_at_one_k_point_ev": 1.211}, "mean_of_all_stacks": {"electron_barrier_ev": 1.872, "hole_barrier_ev": 3.289, "percent_with_a_gap": 60.0}, "partly_crystallised": false, "strongest_bragg_peak_of_the_cations": 0.291, "mean_atom_of_the_channel_faces": {"bonds_to_insulator_anions": 2.0, "bonds_to_insulator_cations": 0.125, "bonds_along_the_face": 0.0, "share_with_under_four_bonds": 0.0}, "largest_force_left_ev_angstrom": 0.078, "quench_ps": 13.8, "structure_from_learned_potential": {"lattice_angstrom": [[10.88, 0.0, 0.0], [0.0, 10.88, 0.0], [0.0, 0.0, 31.679]], "sites_fractional": [["Si", 0.9767, 0.9851, 0.4301], ["Si", 0.2819, 0.2588, 0.433], ["Si", 0.9928, 0.4841, 0.4321], ["Si", 0.2738, 0.7807, 0.4333], ["Si", 0.4893, 0.9813, 0.4233], ["Si", 0.7746, 0.276, 0.4325], ["Si", 0.4816, 0.4752, 0.4319], ["Si", 0.7613, 0.7777, 0.4297], ["Si", 0.1321, 0.3697, 0.3904], ["Si", 0.3792, 0.1269, 0.3849], ["Si", 0.1262, 0.8786, 0.3894], ["Si", 0.3727, 0.6246, 0.391], ["Si", 0.6274, 0.3759, 0.3885], ["Si", 0.8739, 0.1297, 0.388], ["Si", 0.6276, 0.8729, 0.3821], ["Si", 0.8771, 0.627, 0.3906], ["Si", 0.0036, 0.2511, 0.345], ["Si", 0.2485, 0.002, 0.344], ["Si", 0.0018, 0.7505, 0.3456], ["Si", 0.2497, 0.5006, 0.3457], ["Si", 0.5051, 0.2521, 0.3435], ["Si", 0.7521, 0.0046, 0.3429], ["Si", 0.4973, 0.7439, 0.3438], ["Si", 0.7515, 0.5037, 0.3453], ["Si", 0.125, 0.125, 0.3005], ["Si", 0.375, 0.375, 0.3005], ["Si", 0.125, 0.625, 0.3005], ["Si", 0.375, 0.875, 0.3005], ["Si", 0.625, 0.125, 0.3005], ["Si", 0.875, 0.375, 0.3005], ["Si", 0.625, 0.625, 0.3005], ["Si", 0.875, 0.875, 0.3005], ["Si", 0.0, 0.0, 0.2576], ["Si", 0.25, 0.25, 0.2576], ["Si", 0.0, 0.5, 0.2576], ["Si", 0.25, 0.75, 0.2576], ["Si", 0.5, 0.0, 0.2576], ["Si", 0.75, 0.25, 0.2576], ["Si", 0.5, 0.5, 0.2576], ["Si", 0.75, 0.75, 0.2576], ["Si", 0.125, 0.375, 0.2146], ["Si", 0.375, 0.125, 0.2146], ["Si", 0.125, 0.875, 0.2146], ["Si", 0.375, 0.625, 0.2146], ["Si", 0.625, 0.375, 0.2146], ["Si", 0.875, 0.125, 0.2146], ["Si", 0.625, 0.875, 0.2146], ["Si", 0.875, 0.625, 0.2146], ["Si", 0.0, 0.25, 0.1717], ["Si", 0.25, 0.0, 0.1717], ["Si", 0.0, 0.75, 0.1717], ["Si", 0.25, 0.5, 0.1717], ["Si", 0.5, 0.25, 0.1717], ["Si", 0.75, 0.0, 0.1717], ["Si", 0.5, 0.75, 0.1717], ["Si", 0.75, 0.5, 0.1717], ["Si", 0.125, 0.125, 0.1288], ["Si", 0.375, 0.375, 0.1288], ["Si", 0.125, 0.625, 0.1288], ["Si", 0.375, 0.875, 0.1288], ["Si", 0.625, 0.125, 0.1288], ["Si", 0.875, 0.375, 0.1288], ["Si", 0.625, 0.625, 0.1288], ["Si", 0.875, 0.875, 0.1288], ["Si", 0.003, 0.9984, 0.0849], ["Si", 0.2455, 0.2544, 0.0853], ["Si", 0.9993, 0.5029, 0.0842], ["Si", 0.2486, 0.754, 0.0861], ["Si", 0.5014, 0.9977, 0.0869], ["Si", 0.7492, 0.2518, 0.0865], ["Si", 0.4967, 0.5042, 0.0851], ["Si", 0.7537, 0.7455, 0.084], ["Si", 0.1272, 0.3826, 0.0401], ["Si", 0.3752, 0.127, 0.0461], ["Si", 0.1265, 0.8735, 0.0399], ["Si", 0.3756, 0.6361, 0.0426], ["Si", 0.6218, 0.3773, 0.0436], ["Si", 0.882, 0.1312, 0.0446], ["Si", 0.6256, 0.8709, 0.0434], ["Si", 0.8761, 0.6239, 0.0369], ["Si", 0.9734, 0.2816, 0.9999], ["Si", 0.2727, 0.9917, 0.0017], ["Si", 0.0346, 0.7215, 0.9945], ["Si", 0.2483, 0.5212, 0.9983], ["Si", 0.5208, 0.2248, 0.0037], ["Si", 0.7427, 0.0128, 0.0064], ["Si", 0.4801, 0.7805, 0.9971], ["Si", 0.7521, 0.4812, 0.997], ["Mg", 0.9571, 0.8676, 0.6926], ["Mg", 0.1372, 0.007, 0.6133], ["Mg", 0.3385, 0.5509, 0.6832], ["O", 0.39, 0.9165, 0.7338], ["Mg", 0.8632, 0.9226, 0.5088], ["Mg", 0.871, 0.6561, 0.7592], ["O", 0.1568, 0.4053, 0.6062], ["O", 0.9924, 0.1608, 0.8061], ["O", 0.0296, 0.2985, 0.5293], ["O", 0.544, 0.2629, 0.7534], ["O", 0.0349, 0.8673, 0.6357], ["Mg", 0.4882, 0.5599, 0.9396], ["Mg", 0.9973, 0.7404, 0.5943], ["O", 0.7562, 0.5144, 0.7592], ["Mg", 0.2701, 0.0011, 0.8314], ["Mg", 0.0206, 0.2301, 0.6826], ["O", 0.1898, 0.0332, 0.5503], ["O", 0.5895, 0.4369, 0.5728], ["O", 0.5477, 0.0465, 0.8968], ["O", 0.8567, 0.3744, 0.9836], ["Mg", 0.5741, 0.8814, 0.5101], ["O", 0.7889, 0.78, 0.8006], ["O", 0.038, 0.9899, 0.8997], ["Mg", 0.1918, 0.7872, 0.6678], ["P", 0.7722, 0.2519, 0.6301], ["Mg", 0.0878, 0.5247, 0.8168], ["O", 0.4324, 0.3163, 0.6357], ["O", 0.7677, 0.235, 0.7434], ["O", 0.2398, 0.0442, 0.9544], ["O", 0.7012, 0.7577, 0.4761], ["O", 0.7711, 0.2073, 0.8979], ["O", 0.1145, 0.1746, 0.6333], ["Mg", 0.659, 0.1331, 0.9355], ["Mg", 0.7724, 0.6804, 0.6585], ["O", 0.5294, 0.8858, 0.6234], ["Mg", 0.6189, 0.996, 0.5861], ["Mg", 0.2523, 0.2378, 0.7454], ["Mg", 0.1855, 0.9024, 0.9157], ["O", 0.0096, 0.7715, 0.9459], ["Mg", 0.3266, 0.2583, 0.8354], ["O", 0.3751, 0.8867, 0.9886], ["P", 0.4019, 0.7815, 0.7488], ["O", 0.3357, 0.1312, 0.7916], ["Mg", 0.3668, 0.9075, 0.5911], ["O", 0.822, 0.7505, 0.71], ["Mg", 0.4609, 0.3089, 0.6973], ["Mg", 0.5295, 0.4824, 0.6348], ["Mg", 0.8937, 0.8983, 0.9208], ["O", 0.8893, 0.6162, 0.6209], ["Mg", 0.754, 0.5164, 0.589], ["O", 0.7773, 0.9763, 0.9585], ["O", 0.8061, 0.9587, 0.852], ["O", 0.3234, 0.8658, 0.8783], ["Mg", 0.765, 0.0898, 0.7059], ["Mg", 0.3555, 0.1091, 0.5236], ["O", 0.6924, 0.2829, 0.8166], ["O", 0.5063, 0.4848, 0.6998], ["P", 0.0348, 0.2831, 0.8249], ["O", 0.4885, 0.2381, 0.9545], ["Mg", 0.6493, 0.6144, 0.5108], ["Mg", 0.9831, 0.0089, 0.843], ["Mg", 0.8023, 0.3966, 0.7127], ["Mg", 0.2449, 0.5818, 0.5931], ["O", 0.5149, 0.7418, 0.9488], ["Mg", 0.5016, 0.87, 0.8973], ["O", 0.0403, 0.5268, 0.4782], ["Mg", 0.3158, 0.7004, 0.8519], ["Mg", 0.3964, 0.1263, 0.9181], ["O", 0.5388, 0.7466, 0.751], ["O", 0.1211, 0.8784, 0.7196], ["O", 0.4815, 0.2371, 0.5308], ["O", 0.2322, 0.7552, 0.4815], ["Mg", 0.5307, 0.2741, 0.5882], ["O", 0.0034, 0.0265, 0.4787], ["O", 0.974, 0.8097, 0.5361], ["O", 0.9708, 0.4065, 0.6897], ["Mg", 0.0297, 0.5132, 0.6319], ["O", 0.8554, 0.3198, 0.5981], ["Mg", 0.2362, 0.0215, 0.702], ["O", 0.8523, 0.1677, 0.6585], ["Mg", 0.3523, 0.6817, 0.5238], ["O", 0.1318, 0.6088, 0.9784], ["P", 0.5101, 0.495, 0.8473], ["Mg", 0.4625, 0.4191, 0.5255], ["Mg", 0.7593, 0.583, 0.9027], ["Mg", 0.033, 0.0258, 0.7582], ["O", 0.6148, 0.9996, 0.7099], ["O", 0.253, 0.3878, 0.7061], ["O", 0.2679, 0.1403, 0.8767], ["O", 0.285, 0.9433, 0.6473], ["O", 0.9128, 0.5006, 0.901], ["O", 0.6368, 0.1229, 0.9981], ["Mg", 0.5186, 0.7113, 0.6026], ["O", 0.6473, 0.6169, 0.6268], ["Mg", 0.0508, 0.6083, 0.9101], ["Mg", 0.1402, 0.4547, 0.5312], ["O", 0.9516, 0.3942, 0.8132], ["Mg", 0.5754, 0.5589, 0.7492], ["Mg", 0.2556, 0.3005, 0.6434], ["O", 0.6743, 0.1699, 0.6078], ["Mg", 0.6834, 0.1142, 0.8542], ["O", 0.553, 0.0246, 0.4665], ["O", 0.6753, 0.5312, 0.9559], ["O", 0.8835, 0.3804, 0.4442], ["Mg", 0.7148, 0.8724, 0.7425], ["Mg", 0.469, 0.97, 0.6741], ["O", 0.3285, 0.7035, 0.7174], ["Mg", 0.1524, 0.8555, 0.5286], ["O", 0.1638, 0.331, 0.8085], ["O", 0.3887, 0.8782, 0.4398], ["O", 0.8067, 0.5345, 0.5284], ["O", 0.8754, 0.98, 0.7326], ["O", 0.652, 0.5068, 0.8578], ["O", 0.5367, 0.5161, 0.4771], ["O", 0.487, 0.5321, 0.802], ["O", 0.4482, 0.5908, 0.8777], ["O", 0.2481, 0.1866, 0.4765], ["O", 0.7441, 0.2443, 0.4818], ["Mg", 0.1204, 0.1497, 0.9141], ["Mg", 0.101, 0.1452, 0.5084], ["O", 0.6141, 0.8233, 0.8511], ["O", 0.3922, 0.6018, 0.6269], ["Mg", 0.472, 0.0784, 0.7527], ["P", 0.6609, 0.2188, 0.7754], ["O", 0.3799, 0.3687, 0.4459], ["O", 0.0723, 0.5927, 0.5663], ["O", 0.0525, 0.6187, 0.7654], ["O", 0.4567, 0.368, 0.8567], ["P", 0.7517, 0.8256, 0.8452], ["O", 0.4678, 0.9923, 0.5491], ["O", 0.8145, 0.7521, 0.8819], ["O", 0.2642, 0.7734, 0.5699], ["O", 0.0217, 0.2381, 0.9547], ["O", 0.6378, 0.0844, 0.7903], ["O", 0.3299, 0.7713, 0.7916], ["O", 0.3107, 0.5105, 0.5359], ["O", 0.7076, 0.3466, 0.6587], ["O", 0.1074, 0.9326, 0.8073], ["Mg", 0.0407, 0.2783, 0.5898], ["Mg", 0.1446, 0.7842, 0.7719], ["Mg", 0.105, 0.5062, 0.7146], ["O", 0.7153, 0.9886, 0.5342], ["Mg", 0.9578, 0.6332, 0.5205], ["Mg", 0.7744, 0.4377, 0.8164], ["O", 0.8685, 0.8815, 0.4431], ["O", 0.3746, 0.1437, 0.7031], ["O", 0.0385, 0.2697, 0.8727], ["O", 0.3404, 0.4849, 0.9615], ["Mg", 0.8658, 0.3679, 0.5102], ["O", 0.1157, 0.1439, 0.7241], ["Mg", 0.899, 0.322, 0.9132], ["O", 0.1516, 0.6105, 0.6653], ["O", 0.1552, 0.6251, 0.8606], ["O", 0.5254, 0.7239, 0.5386], ["Mg", 0.6216, 0.1365, 0.5074]]}, "structure_after_r2scan": {"lattice_angstrom": [[10.88, 0.0, 0.0], [0.0, 10.88, 0.0], [0.0, 0.0, 31.679]], "sites_fractional": [["Si", 0.9733, 0.9831, 0.4289], ["Si", 0.2789, 0.257, 0.4315], ["Si", 0.9895, 0.4818, 0.4309], ["Si", 0.2719, 0.7796, 0.4319], ["Si", 0.4878, 0.9799, 0.4223], ["Si", 0.7722, 0.2741, 0.4315], ["Si", 0.4788, 0.4732, 0.4307], ["Si", 0.759, 0.7748, 0.4284], ["Si", 0.1295, 0.3686, 0.39], ["Si", 0.3778, 0.1258, 0.3843], ["Si", 0.1244, 0.878, 0.3888], ["Si", 0.3711, 0.6236, 0.3906], ["Si", 0.6255, 0.3748, 0.388], ["Si", 0.8719, 0.1284, 0.3874], ["Si", 0.6259, 0.8715, 0.3814], ["Si", 0.8756, 0.6253, 0.39], ["Si", 0.002, 0.2501, 0.3444], ["Si", 0.2477, 0.0008, 0.3435], ["Si", 0.0003, 0.7497, 0.345], ["Si", 0.2488, 0.4991, 0.3452], ["Si", 0.5038, 0.251, 0.3429], ["Si", 0.751, 0.003, 0.3424], ["Si", 0.4956, 0.7427, 0.3433], ["Si", 0.7505, 0.5019, 0.3447], ["Si", 0.125, 0.125, 0.3005], ["Si", 0.375, 0.375, 0.3005], ["Si", 0.125, 0.625, 0.3005], ["Si", 0.375, 0.875, 0.3005], ["Si", 0.625, 0.125, 0.3005], ["Si", 0.875, 0.375, 0.3005], ["Si", 0.625, 0.625, 0.3005], ["Si", 0.875, 0.875, 0.3005], ["Si", 0.0, 0.0, 0.2576], ["Si", 0.25, 0.25, 0.2576], ["Si", 0.0, 0.5, 0.2576], ["Si", 0.25, 0.75, 0.2576], ["Si", 0.5, 0.0, 0.2576], ["Si", 0.75, 0.25, 0.2576], ["Si", 0.5, 0.5, 0.2576], ["Si", 0.75, 0.75, 0.2576], ["Si", 0.125, 0.375, 0.2146], ["Si", 0.375, 0.125, 0.2146], ["Si", 0.125, 0.875, 0.2146], ["Si", 0.375, 0.625, 0.2146], ["Si", 0.625, 0.375, 0.2146], ["Si", 0.875, 0.125, 0.2146], ["Si", 0.625, 0.875, 0.2146], ["Si", 0.875, 0.625, 0.2146], ["Si", 0.0, 0.25, 0.1717], ["Si", 0.25, 0.0, 0.1717], ["Si", 0.0, 0.75, 0.1717], ["Si", 0.25, 0.5, 0.1717], ["Si", 0.5, 0.25, 0.1717], ["Si", 0.75, 0.0, 0.1717], ["Si", 0.5, 0.75, 0.1717], ["Si", 0.75, 0.5, 0.1717], ["Si", 0.125, 0.125, 0.1288], ["Si", 0.375, 0.375, 0.1288], ["Si", 0.125, 0.625, 0.1288], ["Si", 0.375, 0.875, 0.1288], ["Si", 0.625, 0.125, 0.1288], ["Si", 0.875, 0.375, 0.1288], ["Si", 0.625, 0.625, 0.1288], ["Si", 0.875, 0.875, 0.1288], ["Si", 0.0027, 0.998, 0.085], ["Si", 0.2453, 0.2538, 0.0853], ["Si", 0.9997, 0.5023, 0.0838], ["Si", 0.2497, 0.7531, 0.086], ["Si", 0.501, 0.9974, 0.0867], ["Si", 0.7493, 0.2508, 0.0864], ["Si", 0.4973, 0.5032, 0.0853], ["Si", 0.7539, 0.745, 0.084], ["Si", 0.1263, 0.3802, 0.0396], ["Si", 0.3737, 0.1262, 0.0457], ["Si", 0.1266, 0.8728, 0.0398], ["Si", 0.3766, 0.6343, 0.0426], ["Si", 0.6203, 0.3752, 0.0434], ["Si", 0.881, 0.129, 0.0441], ["Si", 0.6252, 0.8698, 0.0433], ["Si", 0.8756, 0.6232, 0.0362], ["Si", 0.9716, 0.2788, 0.9996], ["Si", 0.273, 0.9888, 0.0015], ["Si", 0.0359, 0.721, 0.9943], ["Si", 0.248, 0.5198, 0.9987], ["Si", 0.5197, 0.2228, 0.0032], ["Si", 0.741, 0.0118, 0.006], ["Si", 0.48, 0.7788, 0.9972], ["Si", 0.7515, 0.4782, 0.997], ["Mg", 0.949, 0.8634, 0.6918], ["Mg", 0.1301, 0.0012, 0.6123], ["Mg", 0.3322, 0.5475, 0.6824], ["O", 0.3805, 0.9129, 0.7337], ["Mg", 0.8595, 0.9197, 0.5077], ["Mg", 0.8631, 0.6515, 0.7585], ["O", 0.1514, 0.3996, 0.6051], ["O", 0.9855, 0.1596, 0.805], ["O", 0.026, 0.2952, 0.5277], ["O", 0.533, 0.2592, 0.7528], ["O", 0.0278, 0.8616, 0.6348], ["Mg", 0.4868, 0.5559, 0.9397], ["Mg", 0.9916, 0.734, 0.5936], ["O", 0.7493, 0.5093, 0.7575], ["Mg", 0.2605, 0.9992, 0.8321], ["Mg", 0.0121, 0.2232, 0.6814], ["O", 0.1852, 0.029, 0.549], ["O", 0.5842, 0.4309, 0.5719], ["O", 0.5422, 0.0422, 0.8965], ["O", 0.8548, 0.3709, 0.9834], ["Mg", 0.5699, 0.8774, 0.509], ["O", 0.7824, 0.774, 0.8003], ["O", 0.0328, 0.9868, 0.8985], ["Mg", 0.1849, 0.7815, 0.6678], ["P", 0.7663, 0.2465, 0.6282], ["Mg", 0.0813, 0.5218, 0.8168], ["O", 0.4249, 0.3112, 0.6351], ["O", 0.7559, 0.2307, 0.7414], ["O", 0.2356, 0.0386, 0.9542], ["O", 0.698, 0.7539, 0.4746], ["O", 0.7663, 0.2044, 0.8966], ["O", 0.1073, 0.1685, 0.6321], ["Mg", 0.6552, 0.1298, 0.9345], ["Mg", 0.7667, 0.6723, 0.6578], ["O", 0.5226, 0.8812, 0.6224], ["Mg", 0.6133, 0.9905, 0.5852], ["Mg", 0.2426, 0.2327, 0.745], ["Mg", 0.1754, 0.894, 0.9166], ["O", 0.0142, 0.7718, 0.9451], ["Mg", 0.3207, 0.2562, 0.8351], ["O", 0.3768, 0.886, 0.988], ["P", 0.3936, 0.7776, 0.7481], ["O", 0.3265, 0.1277, 0.7915], ["Mg", 0.3604, 0.9035, 0.59], ["O", 0.814, 0.7452, 0.709], ["Mg", 0.4499, 0.3062, 0.6971], ["Mg", 0.5237, 0.4777, 0.6341], ["Mg", 0.8907, 0.894, 0.9204], ["O", 0.8835, 0.6089, 0.6198], ["Mg", 0.7474, 0.5107, 0.5879], ["O", 0.7754, 0.9734, 0.9581], ["O", 0.799, 0.9556, 0.8503], ["O", 0.3157, 0.8617, 0.8787], ["Mg", 0.7553, 0.0846, 0.7046], ["Mg", 0.3524, 0.1037, 0.5217], ["O", 0.6845, 0.2786, 0.8151], ["O", 0.4998, 0.4809, 0.6988], ["P", 0.0283, 0.2808, 0.8244], ["O", 0.4853, 0.2347, 0.954], ["Mg", 0.6459, 0.6109, 0.5095], ["Mg", 0.9754, 0.008, 0.8423], ["Mg", 0.795, 0.391, 0.7112], ["Mg", 0.2403, 0.5756, 0.5918], ["O", 0.5135, 0.7381, 0.9489], ["Mg", 0.4956, 0.866, 0.8971], ["O", 0.0376, 0.5254, 0.4769], ["Mg", 0.3114, 0.6973, 0.8514], ["Mg", 0.3911, 0.122, 0.9181], ["O", 0.5307, 0.7434, 0.75], ["O", 0.112, 0.8735, 0.7191], ["O", 0.4761, 0.2327, 0.5297], ["O", 0.2301, 0.7541, 0.4802], ["Mg", 0.5227, 0.2695, 0.5875], ["O", 0.9989, 0.0248, 0.4777], ["O", 0.9691, 0.8054, 0.535], ["O", 0.9644, 0.3999, 0.6888], ["Mg", 0.0245, 0.5068, 0.6314], ["O", 0.8509, 0.3099, 0.5956], ["Mg", 0.2275, 0.0162, 0.7013], ["O", 0.8444, 0.1618, 0.6571], ["Mg", 0.3481, 0.6773, 0.5227], ["O", 0.1329, 0.6086, 0.9783], ["P", 0.5068, 0.4919, 0.8471], ["Mg", 0.4584, 0.4148, 0.5243], ["Mg", 0.7583, 0.5789, 0.9023], ["Mg", 0.0236, 0.0217, 0.7572], ["O", 0.6059, 0.9942, 0.7087], ["O", 0.2473, 0.383, 0.7058], ["O", 0.2634, 0.1387, 0.8765], ["O", 0.2777, 0.938, 0.6464], ["O", 0.9128, 0.4978, 0.9011], ["O", 0.6366, 0.1224, 0.9972], ["Mg", 0.5117, 0.7066, 0.6018], ["O", 0.641, 0.6129, 0.6254], ["Mg", 0.0517, 0.6031, 0.9106], ["Mg", 0.1356, 0.4517, 0.5294], ["O", 0.9438, 0.3916, 0.8133], ["Mg", 0.5688, 0.556, 0.7481], ["Mg", 0.248, 0.2952, 0.6434], ["O", 0.6672, 0.1649, 0.6062], ["Mg", 0.6764, 0.1115, 0.853], ["O", 0.55, 0.0226, 0.4658], ["O", 0.6744, 0.5257, 0.9555], ["O", 0.8805, 0.3787, 0.4434], ["Mg", 0.7054, 0.8676, 0.7414], ["Mg", 0.4608, 0.9644, 0.6733], ["O", 0.3215, 0.7008, 0.716], ["Mg", 0.1478, 0.8504, 0.5276], ["O", 0.1564, 0.3292, 0.8076], ["O", 0.3861, 0.8774, 0.4385], ["O", 0.802, 0.5298, 0.5274], ["O", 0.8665, 0.9758, 0.7314], ["O", 0.6487, 0.5015, 0.8577], ["O", 0.5341, 0.512, 0.4761], ["O", 0.4849, 0.5289, 0.8016], ["O", 0.4456, 0.5879, 0.8774], ["O", 0.2451, 0.1838, 0.4749], ["O", 0.7404, 0.2408, 0.4807], ["Mg", 0.116, 0.1449, 0.9138], ["Mg", 0.098, 0.1422, 0.5071], ["O", 0.608, 0.8193, 0.8506], ["O", 0.3858, 0.5965, 0.626], ["Mg", 0.4617, 0.0746, 0.7521], ["P", 0.6505, 0.2148, 0.7741], ["O", 0.3768, 0.3668, 0.4441], ["O", 0.0679, 0.5886, 0.5649], ["O", 0.0451, 0.6148, 0.7651], ["O", 0.4517, 0.3655, 0.8561], ["P", 0.7456, 0.8218, 0.8447], ["O", 0.4627, 0.9872, 0.5479], ["O", 0.8097, 0.7499, 0.8816], ["O", 0.2602, 0.7687, 0.5686], ["O", 0.0192, 0.2353, 0.9542], ["O", 0.6278, 0.0804, 0.7891], ["O", 0.3216, 0.7649, 0.7907], ["O", 0.3064, 0.5061, 0.5342], ["O", 0.7041, 0.3447, 0.6558], ["O", 0.0992, 0.9304, 0.8067], ["Mg", 0.0365, 0.2731, 0.5883], ["Mg", 0.1357, 0.7813, 0.7718], ["Mg", 0.0981, 0.5001, 0.7142], ["O", 0.7111, 0.9832, 0.5334], ["Mg", 0.9525, 0.6291, 0.5194], ["Mg", 0.7663, 0.4331, 0.8147], ["O", 0.8653, 0.8793, 0.4415], ["O", 0.3649, 0.1392, 0.7024], ["O", 0.0339, 0.2654, 0.8721], ["O", 0.337, 0.4824, 0.9609], ["Mg", 0.861, 0.363, 0.5099], ["O", 0.1071, 0.1386, 0.723], ["Mg", 0.8953, 0.3182, 0.9127], ["O", 0.1444, 0.605, 0.6649], ["O", 0.1518, 0.6212, 0.8601], ["O", 0.5218, 0.7197, 0.5375], ["Mg", 0.6185, 0.1336, 0.5071]]}, "definitions": "The barrier for holes is the channel's valence edge less the insulator's, and that for electrons is the insulator's conduction edge less the channel's. By our own rule, the glass's valence edge passes over one filled level for every 20 anions, which in oxides usually puts it 0.2 to 0.7 eV under the highest, and with nitrogen can put it further. Its conduction edge passes over up to as many empty levels that are spread over fewer than ten atoms.", "run_times": ["r²SCAN and HSE06 on the channel's crystal in our DFT code (8 atoms): 26 s on 16 vCPUs (Intel Xeon).", "melt, quench and vibrations of the glass with PET-MAD, 6 runs (129 atoms): 1,423 to 2,950 s each on 4 vCPUs (AMD EPYC, Intel Xeon).", "r²SCAN relaxation of the glass in our DFT code, 6 runs (129 atoms): 160 to 413 s each on 16 vCPUs (Intel Xeon).", "levels of the glass in our DFT code, once with HSE06 and twice with dielectric-dependent PBE0, 6 runs (129 atoms): 601 to 779 s each on 16 vCPUs (Intel Xeon).", "melt and quench of the insulator on the channel with PET-MAD, 10 runs (243 atoms): 564 to 1,978 s each on 16 vCPUs (AMD EPYC, Intel Xeon).", "r²SCAN relaxation of the stack in our DFT code, 10 runs (243 atoms): 98 to 463 s each on 16 vCPUs (AMD EPYC, Intel Xeon)."]}